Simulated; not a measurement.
{"material": "amorphous Zn₆₈Sn₃₂ oxide", "family": "amorphous oxide semiconductors", "design": {"base": "Zn", "second": "Sn", "second_percent": 32, "third": null, "third_percent": 0, "fourth": null, "fourth_percent": 0}, "nominal_atomic_percent": {"O": 56.9, "Sn": 13.79, "Zn": 29.31}, "method": "One cell of this glass, which learned potentials quenched from the melt and DFT then relaxed. One cell's values scatter about the glass's. Springs kept the hot anions from pairing. So fast a quench leaves more disorder than a real glass has, and the composition may really crystallise or unmix. VASP then calculated the cells in r²SCAN+rVV10 at one k-point, without spin. A cell counts as relaxed if no force is over 0.15 eV/Å. A learned potential proposes how the ions follow a strain or a field, and directions in which it slides are pinned. That can leave one cell's modulus a fifth too high. The moduli are Voigt's averages, an upper bound. Neighbours are counted within 1.32 times the cation's usual distance to its three nearest anions, and their means are over the cations. The mean bond length averages each kind of bond's median. The formation energy is from the elements' crystals and molecules, whose runs had their own cutoff and k-meshes, with no correction. The electrons' responses are plain r²SCAN's. ε∞ is from our DFT code, by perturbation theory on a 3×3×3 mesh, with the cells as VASP had relaxed them. The ions' part of κ is VASP's, with Born charges from a finite field at one k-point. The spectrum is VASP's, of independent electrons on a 3×3×3 mesh, with the empty bands raised by HSE06's shift. Tauc's line is fitted where α is 30,000 to 200,000 per cm, and no gap is given where it ends well below the cells' lowest transitions. The index is at 633 nm, from our DFT code's ε∞, with that spectrum's dispersion.", "check_against_measurements": {"summary": "Against measurements on dense films and bulk glasses of oxides and oxynitrides, this method's mean error, and its root-mean-square error in a change, were: density 1% low and 5% (45 cases); Young's modulus 18% low and 21% (29 cases); index 1% high and 3% (34 cases); dielectric constant κ 3% low and 37% (76 cases); Tauc gap 13% low and 23% (31 cases, and 1 with no value). Over amorphous materials of all sorts, they were 1% high and 2% for 50 bond lengths, and 1% high and 13% for 53 coordination numbers. No formation energy or thermal conductivity was compared. Those cases had ε∞ from VASP's finite field at one k-point, so the index and κ with our DFT code's ε∞ haven't been compared with measurements.", "properties": {"density": {"bar": "met", "least_change_taken_as_resolved": "12%"}, "Young's modulus": {"bar": "missed, with an error in a change of 21% (23% among films), against a bar of 11% and 64% for predicting no change", "least_change_taken_as_resolved": "26%"}, "refractive index": {"bar": "missed, with an error in a change of 4.1% among films, against a bar of 3.5% and 19% for predicting no change", "least_change_taken_as_resolved": "7%"}, "dielectric constant κ": {"bar": "missed, with an error in a change of 37% (45% among films), against a bar of 15% and 90% for predicting no change", "least_change_taken_as_resolved": "57%"}, "mean bond length": {"bar": "missed, with an error in a change of 2.7% among films, against a bar of 2% and 22% for predicting no change", "least_change_taken_as_resolved": "4%"}, "mean coordination number": {"bar": "missed, with an error in a change of 13% (15% among films), against a bar of 10% and 69% for predicting no change", "least_change_taken_as_resolved": "17%"}}}, "atoms_in_the_cell": {"O": 58, "Sn": 14, "Zn": 30}, "density_g_per_cm3": 6.154, "youngs_modulus_gpa": 118.609, "mean_coordination": 4.886, "mean_bond_length_angstrom": 2.029, "formation_energy_ev_per_atom": -1.652, "static_dielectric_constant": 15.928, "refractive_index": 2.152, "bulk_modulus_gpa": 110.244, "shear_modulus_gpa": 44.904, "electronic_dielectric_constant": 4.357, "hse06_gap_between_levels_at_gamma_ev": 2.058, "failures": [], "structure_from_the_learned_potential": {"cubic_cell_side_angstrom": 10.709, "positions_angstrom": {"O": [[8.32, 9.581, 3.022], [1.193, 8.493, 9.663], [6.419, 9.286, 1.154], [6.371, 7.324, 7.154], [7.389, 3.363, 0.513], [8.234, 5.298, 9.395], [0.43, 5.149, 5.556], [2.211, 6.369, 2.319], [1.169, 7.815, 6.79], [3.502, 6.89, 8.741], [8.248, 4.327, 3.516], [5.881, 4.247, 5.493], [9.108, 7.921, 8.689], [8.051, 0.623, 0.024], [4.181, 9.454, 7.263], [4.423, 9.88, 3.271], [7.335, 1.476, 3.628], [8.642, 4.922, 6.515], [7.088, 1.741, 6.909], [9.505, 8.394, 0.808], [4.669, 2.091, 4.217], [1.775, 10.529, 6.474], [1.884, 9.002, 1.68], [0.178, 0.025, 10.532], [5.124, 1.609, 9.716], [2.299, 0.919, 9.233], [4.194, 9.342, 10.247], [10.257, 6.778, 3.239], [2.433, 3.742, 9.446], [3.397, 4.808, 6.963], [4.497, 1.895, 6.891], [1.947, 1.262, 3.557], [1.808, 8.749, 4.227], [7.795, 6.21, 1.172], [7.112, 7.176, 3.93], [4.695, 6.95, 2.215], [4.518, 4.912, 0.138], [4.058, 7.674, 4.977], [10.318, 0.878, 2.347], [9.695, 2.488, 8.653], [6.496, 9.713, 8.72], [0.087, 2.909, 0.334], [6.051, 7.029, 9.957], [9.362, 10.294, 7.629], [2.68, 0.835, 1.075], [3.137, 4.672, 4.091], [10.43, 10.407, 4.741], [5.854, 4.436, 8.582], [5.679, 4.373, 2.438], [0.165, 3.88, 3.154], [6.774, 9.713, 5.815], [9.788, 2.168, 5.536], [0.43, 5.4, 8.338], [10.567, 5.854, 0.519], [2.812, 3.249, 1.62], [5.529, 1.115, 1.653], [9.183, 8.007, 6.018], [2.016, 2.646, 6.196]], "Sn": [[3.82, 1.043, 2.761], [6.122, 0.113, 10.575], [6.56, 5.062, 10.619], [2.172, 9.979, 10.561], [7.873, 8.873, 7.32], [3.914, 4.95, 8.881], [3.797, 4.975, 2.168], [3.29, 8.108, 3.06], [9.607, 4.009, 4.891], [3.876, 3.453, 5.508], [0.968, 2.361, 2.076], [2.734, 8.806, 6.019], [9.035, 6.855, 10.348], [5.058, 8.205, 8.591]], "Zn": [[2.814, 1.154, 7.43], [9.039, 8.028, 4.106], [6.701, 2.7, 2.203], [5.892, 2.497, 8.213], [6.476, 10.403, 2.962], [8.944, 1.427, 7.183], [1.562, 7.067, 8.536], [0.845, 4.554, 10.228], [5.929, 8.048, 5.169], [6.737, 5.348, 6.943], [5.609, 0.226, 6.734], [10.225, 6.523, 6.624], [9.296, 10.339, 1.165], [9.415, 5.284, 2.219], [10.2, 9.47, 9.285], [0.532, 1.649, 9.497], [0.528, 7.487, 1.636], [6.585, 2.4, 5.118], [10.677, 9.443, 6.363], [1.472, 4.289, 7.051], [8.835, 2.374, 10.498], [9.016, 0.647, 3.931], [5.108, 7.945, 0.69], [1.275, 5.536, 3.833], [3.387, 2.237, 10.471], [0.915, 1.274, 5.315], [0.89, 10.157, 3.168], [6.568, 5.339, 3.85], [7.56, 7.96, 2.085], [9.376, 4.318, 8.216]]}}, "structure_relaxed_by_dft": {"cubic_cell_side_angstrom": 10.709, "positions_angstrom": {"O": [[8.331, 9.585, 3.019], [1.178, 8.474, 9.702], [6.417, 9.291, 1.16], [6.374, 7.325, 7.16], [7.405, 3.364, 0.521], [8.22, 5.294, 9.385], [0.423, 5.15, 5.546], [2.217, 6.375, 2.301], [1.172, 7.812, 6.804], [3.503, 6.898, 8.728], [8.235, 4.313, 3.508], [5.875, 4.255, 5.493], [9.094, 7.92, 8.692], [8.049, 0.615, 0.02], [4.187, 9.446, 7.255], [4.419, 9.886, 3.275], [7.33, 1.467, 3.64], [8.638, 4.917, 6.503], [7.098, 1.741, 6.916], [9.498, 8.391, 0.803], [4.664, 2.103, 4.215], [1.793, 10.526, 6.467], [1.884, 9.016, 1.692], [0.176, 0.029, 10.538], [5.123, 1.616, 9.715], [2.299, 0.906, 9.23], [4.189, 9.343, 10.251], [10.26, 6.774, 3.228], [2.436, 3.745, 9.441], [3.393, 4.818, 6.958], [4.507, 1.902, 6.887], [1.946, 1.261, 3.558], [1.805, 8.735, 4.232], [7.795, 6.204, 1.166], [7.124, 7.182, 3.919], [4.704, 6.954, 2.23], [4.512, 4.931, 0.136], [4.062, 7.668, 4.976], [10.311, 0.892, 2.353], [9.699, 2.48, 8.648], [6.49, 9.73, 8.709], [0.09, 2.908, 0.326], [6.056, 7.036, 9.962], [9.368, 10.286, 7.636], [2.677, 0.842, 1.077], [3.128, 4.673, 4.084], [10.429, 10.392, 4.744], [5.852, 4.438, 8.586], [5.68, 4.379, 2.423], [0.161, 3.887, 3.143], [6.78, 9.714, 5.81], [9.797, 2.16, 5.523], [0.414, 5.4, 8.333], [10.569, 5.856, 0.51], [2.813, 3.254, 1.616], [5.526, 1.124, 1.651], [9.182, 8.001, 6.02], [2.018, 2.651, 6.204]], "Sn": [[3.823, 1.051, 2.758], [6.116, 0.118, 10.582], [6.556, 5.053, 10.624], [2.165, 9.981, 10.567], [7.875, 8.871, 7.316], [3.915, 4.958, 8.875], [3.794, 4.977, 2.163], [3.292, 8.111, 3.062], [9.603, 4.005, 4.881], [3.874, 3.463, 5.508], [0.969, 2.365, 2.071], [2.734, 8.791, 6.021], [9.032, 6.844, 10.341], [5.061, 8.21, 8.596]], "Zn": [[2.827, 1.152, 7.43], [9.056, 8.041, 4.104], [6.716, 2.705, 2.219], [5.902, 2.502, 8.213], [6.477, 10.393, 2.984], [8.957, 1.413, 7.17], [1.551, 7.063, 8.556], [0.847, 4.552, 10.225], [5.937, 8.04, 5.165], [6.736, 5.351, 6.942], [5.617, 0.222, 6.76], [10.22, 6.516, 6.626], [9.289, 10.338, 1.182], [9.408, 5.269, 2.21], [10.175, 9.464, 9.313], [0.535, 1.646, 9.483], [0.534, 7.491, 1.614], [6.576, 2.393, 5.128], [10.685, 9.444, 6.373], [1.467, 4.299, 7.05], [8.848, 2.363, 10.507], [9.018, 0.657, 3.95], [5.109, 7.943, 0.696], [1.269, 5.549, 3.824], [3.39, 2.241, 10.468], [0.926, 1.269, 5.314], [0.884, 10.153, 3.17], [6.568, 5.345, 3.847], [7.569, 7.962, 2.07], [9.354, 4.303, 8.208]]}}, "run_times": ["r²SCAN response to a field in our DFT code, 4 runs (100 to 102 atoms): 26 to 31 s each on one H100."]}